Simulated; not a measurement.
{"formula": "BaUMoO6", "space_group": "C2/c", "property": "Bader charges", "method": {"name": "r²SCAN+U (U = 1 eV on uranium and 2.7 eV on Mo), with Bader's analysis of the density", "program": "our DFT code", "known_error": "In our tests on over 100 crystals, our DFT code's and VASP's mean charges of an element differed by 0.01 e in the median, and by about 0.3 e at most, in perchlorates, where our DFT code's match a calculation with all the electrons."}, "notes": ["A Bader charge is not an oxidation state: in a salt it's usually smaller, and in an alloy it also counts how the atoms share the space.", "Our own script averages the atoms' charges, and gives any maximum of the density on a bond between two like atoms of a non-metal or metalloid to those atoms.", "The values leave out spin–orbit coupling.", "The remaining notes are on the crystal's structure and ground state.", "The gap in r²SCAN+U may be too narrow, but a U on Mo or W can also open a gap in a crystal that is really a metal.", "r²SCAN+U can choose the wrong magnetic order, or give one to a crystal that really has none.", "With a U, an order of the d orbitals can distort a crystal far more than it really does."], "caution": "The crystal's structure or ground state is in some doubt; see the notes after the results.", "structure": {"cell": {"a": 5.68, "b": 9.456, "c": 11.308, "beta": 91.5}, "sites": [["Ba", "4a", 0, 0, 0], ["U", "4e", 0, 0.3335, 0.25], ["Mo", "4e", 0, 0.6769, 0.25], ["O", "8f", 0.1267, 0.4973, 0.8455], ["O", "8f", 0.1828, 0.1937, 0.8511], ["O", "8f", 0.1899, 0.1879, 0.347]], "relaxed_in": "r²SCAN+U (U = 1 eV on uranium and 2.7 eV on Mo)", "starting_structure": "a calculated one from the Alexandria database"}, "values": {"mean_charges_e": {"Ba": 1.7, "U": 2.96, "Mo": 2.33, "O": -1.17}, "mean_basin_volumes_Å3": {"Ba": 26.2, "U": 14.7, "Mo": 11.1, "O": 16.6}}, "ground_state": {"method": "r²SCAN+U", "program": "our DFT code", "energy_above_hull_meV_per_atom": 126, "magnetic_order": "antiferromagnetic"}, "notes_on_the_results": {"notes": ["The remaining notes are on the crystal's structure and ground state.", "The crystal's relaxation began in space group P-31c with 18 atoms in the primitive cell, and didn't keep that symmetry.", "The ground state's band edges weren't searched for again with spin–orbit coupling, so its gap with that may be too wide."]}, "run_times": {"this_property": ["Our DFT code, r²SCAN+U single point with Bader charges (36 atoms, 64 k-points, spin-polarised): 3.7 min on 16 vCPUs (Intel Xeon)."]}}